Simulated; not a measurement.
{"formula": "As2Se3", "space_group": "P2_1/c", "property": "Raman spectrum", "method": {"name": "harmonic modes at Γ, from force constants by displacements in r²SCAN+rVV10, and Born charges and Raman tensors by perturbation theory in r²SCAN, with Placzek's formula for a powder's areas at 532 nm and 300 K, off resonance", "program": "The DFT code, with our own scripts for the modes, their symmetries and their areas", "known_error": "In our tests on 40 insulators, half of 110 measured Raman lines were met within 1.4%, and nine in ten within 7%; the line of largest area was the one that is measured strongest in 8 of 10 crystals (whose spectra we took from memory), and no efficiency was set against a measured one."}, "notes": ["Strongest means of largest area. Widths aren't calculated, and a narrow line may stand taller.", "Only a few kinds of bond are examined in naming a mode's motion, so it may also stretch others.", "The remaining notes are on the crystal's structure and ground state.", "The gap in r²SCAN+rVV10 is typically 20 to 30% too narrow, by our tests."], "caution": "Some of these results are doubtful; see the notes after them.", "structure": {"cell": {"a": 4.327, "b": 10.001, "c": 12.799, "beta": 109.23}, "sites": [["As", "4e", 0.1074, 0.1756, 0.4892], ["As", "4e", 0.374, 0.1972, 0.7646], ["Se", "4e", 0.1291, 0.6195, 0.5972], ["Se", "4e", 0.3164, 0.0914, 0.3468], ["Se", "4e", 0.4409, 0.7022, 0.3782]], "relaxed_in": "r²SCAN+rVV10", "starting_structure": "a measured one from the Crystallography Open Database"}, "values": {"lines_allowed_by_symmetry": 30, "strongest_line_cm-1": 250, "strongest_line_percent_of_area": 27, "strongest_line_efficiency_1e-9_per_cm_per_sr": 9700, "total_efficiency_1e-9_per_cm_per_sr": 36000, "lines": [{"frequency_cm-1": 20, "symmetry": "Ag", "area_percent_of_strongest": null, "kinetic_energy_and_motion": "Se 62%, As 38%"}, {"frequency_cm-1": 30, "symmetry": "Ag", "area_percent_of_strongest": null, "kinetic_energy_and_motion": "Se 61%, As 39%"}, {"frequency_cm-1": 48, "symmetry": "Ag", "area_percent_of_strongest": null, "kinetic_energy_and_motion": "Se 64%, As 36%"}, {"frequency_cm-1": 49, "symmetry": "Bg", "area_percent_of_strongest": null, "kinetic_energy_and_motion": "Se 69%, As 31%"}, {"frequency_cm-1": 51, "symmetry": "Ag", "area_percent_of_strongest": 6, "kinetic_energy_and_motion": "Se 61%, As 39%"}, {"frequency_cm-1": 54, "symmetry": "Bg", "area_percent_of_strongest": "<1", "kinetic_energy_and_motion": "Se 59%, As 41%"}, {"frequency_cm-1": 73, "symmetry": "Bg", "area_percent_of_strongest": "<1", "kinetic_energy_and_motion": "Se 59%, As 41%"}, {"frequency_cm-1": 76, "symmetry": "Bg", "area_percent_of_strongest": 1, "kinetic_energy_and_motion": "Se 60%, As 40%"}, {"frequency_cm-1": 87, "symmetry": "Ag", "area_percent_of_strongest": 15, "kinetic_energy_and_motion": "Se 77%, As 23%"}, {"frequency_cm-1": 90, "symmetry": "Bg", "area_percent_of_strongest": "<1", "kinetic_energy_and_motion": "Se 92%"}, {"frequency_cm-1": 103, "symmetry": "Bg", "area_percent_of_strongest": 2, "kinetic_energy_and_motion": "Se 63%, As 37%"}, {"frequency_cm-1": 104, "symmetry": "Ag", "area_percent_of_strongest": 8, "kinetic_energy_and_motion": "Se 85%, As 15%"}, {"frequency_cm-1": 109, "symmetry": "Ag", "area_percent_of_strongest": 3, "kinetic_energy_and_motion": "Se 85%, As 15%"}, {"frequency_cm-1": 110, "symmetry": "Bg", "area_percent_of_strongest": 1, "kinetic_energy_and_motion": "Se 78%, As 22%"}, {"frequency_cm-1": 118, "symmetry": "Bg", "area_percent_of_strongest": 1, "kinetic_energy_and_motion": "Se 68%, As 32%"}, {"frequency_cm-1": 132, "symmetry": "Ag", "area_percent_of_strongest": 4, "kinetic_energy_and_motion": "As 55%, Se 45%"}, {"frequency_cm-1": 136, "symmetry": "Bg", "area_percent_of_strongest": 5, "kinetic_energy_and_motion": "Se 56%, As 44%"}, {"frequency_cm-1": 146, "symmetry": "Ag", "area_percent_of_strongest": 8, "kinetic_energy_and_motion": "Se 63%, As 37%"}, {"frequency_cm-1": 197, "symmetry": "Ag", "area_percent_of_strongest": 48, "kinetic_energy_and_motion": "Se 51%, As 49%; stretches As–Se"}, {"frequency_cm-1": 200, "symmetry": "Bg", "area_percent_of_strongest": 9, "kinetic_energy_and_motion": "Se 58%, As 42%; stretches As–Se"}, {"frequency_cm-1": 214, "symmetry": "Ag", "area_percent_of_strongest": 72, "kinetic_energy_and_motion": "As 52%, Se 48%; stretches As–Se"}, {"frequency_cm-1": 220, "symmetry": "Bg", "area_percent_of_strongest": 3, "kinetic_energy_and_motion": "As 54%, Se 46%; stretches As–Se"}, {"frequency_cm-1": 230, "symmetry": "Ag", "area_percent_of_strongest": 33, "kinetic_energy_and_motion": "Se 60%, As 40%; stretches As–Se"}, {"frequency_cm-1": 236, "symmetry": "Bg", "area_percent_of_strongest": "<1", "kinetic_energy_and_motion": "As 51%, Se 49%; stretches As–Se"}, {"frequency_cm-1": 246, "symmetry": "Bg", "area_percent_of_strongest": "<1", "kinetic_energy_and_motion": "As 51%, Se 49%; stretches As–Se"}, {"frequency_cm-1": 248, "symmetry": "Ag", "area_percent_of_strongest": 35, "kinetic_energy_and_motion": "As 56%, Se 44%; stretches As–Se"}, {"frequency_cm-1": 250, "symmetry": "Bg", "area_percent_of_strongest": 4, "kinetic_energy_and_motion": "Se 50%, As 50%; stretches As–Se"}, {"frequency_cm-1": 250, "symmetry": "Ag", "area_percent_of_strongest": 100, "kinetic_energy_and_motion": "Se 51%, As 49%; stretches As–Se"}, {"frequency_cm-1": 274, "symmetry": "Ag", "area_percent_of_strongest": 8, "kinetic_energy_and_motion": "As 57%, Se 43%; stretches As–Se"}, {"frequency_cm-1": 282, "symmetry": "Bg", "area_percent_of_strongest": "<1", "kinetic_energy_and_motion": "As 57%, Se 43%; stretches As–Se"}], "optical_modes_by_where_symmetry_allows_them": {"Raman": "15Ag + 15Bg", "infrared": "14Au + 13Bu"}, "mean_electronic_permittivity": 9.02}, "measured": ["Measured on As2Se3 (phase not stated): electronic permittivity 8.8 (along c, 300 K).", "Measured on As2Se3 (phase not stated): electronic permittivity 10.5 (along a, 300 K)."], "ground_state": {"method": "r²SCAN+rVV10", "program": "dft", "energy_above_hull_meV_per_atom": 0, "magnetic_order": "none"}, "notes_on_the_results": {"notes": ["Its lines under 50 cm⁻¹ aren't counted among the strongest, in the shares or in the efficiencies. They lie close to the laser's own line, and their areas go nearly as the inverse square of an unsure frequency. As calculated, and in percent of the strongest line above 50 cm⁻¹, those areas are 10 at 20, 6 at 30, 1 at 48 and 1 at 49 cm⁻¹.", "The line at 214 cm⁻¹ is 72% as strong as the strongest, so the calculation's error could make them change places.", "A spectrum might not resolve the strongest and the lines at 248.0 and 249.8 cm⁻¹. As one line, they would have an efficiency of 13504 × 10⁻⁹ per cm and steradian, but only vibrations that symmetry makes equal count as one line here.", "In the vibration at 250 cm⁻¹, with the largest move of an atom taken as 0.1 Å, the first-order changes of length include −0.07 to +0.13 Å for As–Se (2.39 to 2.45 Å long, and changing most at 2.44).", "With a least direct gap of only 1.75 eV in r²SCAN+rVV10, the Raman strengths are rough, and in our test a gap of 1.2 eV gave ZnO the wrong strongest line. They grow fast as a gap narrows, so any error in the gap shows in them, and a laser of 2.33 eV that is near the real gap, or above it, gives other strengths, by resonance.", "A separate calculation of its harmonic spectrum, by frozen waves, found no imaginary mode at its own wavevectors."]}, "run_times": {"this_property": ["r²SCAN+rVV10 finite-difference Γ-point phonons with their ground state (20 atoms, 45 k-points): 15 s on one H100 GPU.", "r²SCAN DFPT permittivity and Born charges with their ground state (20 atoms, 45 k-points, 140-point k-mesh for the density and further k-points of its own for the field's response): 11 s on one H100 GPU.", "r²SCAN DFPT Raman tensors and χ⁽²⁾ with their ground state (20 atoms, 36 k-points, 84-point k-mesh for the density and further k-points of its own for the field's response): 13 min on 16 vCPUs (AMD EPYC).", "Together these used 3.5 vCPU-hours and 26 s of an H100."]}}